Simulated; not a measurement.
{"formula": "Pd12Sn3Bi", "space_group": "P4/mmm", "property": "orbital make-up of the electronic states", "method": {"name": "r²SCAN, with Löwdin's projections of the states", "program": "our DFT code", "known_error": "In our tests on 61 crystals, our DFT code and VASP agreed within 0.05 eV on a centre and 1 point on a share nine times in ten, but another choice of orbitals often changes a share by 10 to 60% of itself, and typically moves a centre by 0.1 eV, or by 0.3 for an early metal's d and 0.7 for a metal's p."}, "notes": ["Our DFT code projects the states on free atoms' orbitals, made orthogonal by Löwdin's method, and our own script averages over energy, so counts and shares are approximate.", "A shell's centre is the mean energy of the middle 80% of its filled states, over all its element's atoms, and its marks are the means around their 10% and 90% points. Its count includes its share of the bonds, so a formally empty shell has one too.", "Energies are from the Fermi level, and states are counted down to −12 eV, or −17 for Sn 5s, Sn 5p, Bi 6s and Bi 6p. A shell may have gaps between its marks, so its centre is a mean and needn't be a level. Weight in a distant band can pull a mark far out, and the centre too.", "Densities of states are of both spins, and are converged to about 5%, except beside narrow peaks and in dips. Those at the Fermi level are averaged over about 0.1 eV, so beside a steep edge they take in its tail.", "The rest of the states lies in shells that aren't named, such as most elements' outer s, or in no orbital, as between the atoms. Most metals' empty p shells aren't projected on, so their neighbours' counts and shares take in part of that weight.", "These states are calculated without spin–orbit coupling, which would split Bi 6p and Sn 5p."], "values": {"filled_shells": {"Pd 4d": {"electrons_per_atom": 9.4, "centre_eV": -3.04, "lower_mark_eV": -4.9, "upper_mark_eV": -1.3}, "Sn 5s": {"electrons_per_atom": 1.4, "centre_eV": -7.88, "lower_mark_eV": -9.8, "upper_mark_eV": -1.2}, "Sn 5p": {"electrons_per_atom": 2.4, "centre_eV": -4.55, "lower_mark_eV": -6.1, "upper_mark_eV": -1.7}, "Bi 6s": {"electrons_per_atom": 1.7, "centre_eV": -11.5, "lower_mark_eV": -12.9, "upper_mark_eV": -2.6}, "Bi 6p": {"electrons_per_atom": 2.9, "centre_eV": -4.83, "lower_mark_eV": -6.4, "upper_mark_eV": -1.6}}, "states_at_the_fermi_level_per_eV_per_atom": 0.22, "mean_states_per_eV_per_atom_in_ranges_from_the_fermi_level": {"−1.5 to 0 eV": 0.67, "−0.3 to 0 eV": 0.14, "0 to 0.3 eV": 0.34, "0 to 1.5 eV": 0.42}, "shares_at_the_fermi_level_percent": {"Pd 4d": 51, "Sn 5p": 17, "Bi 6p": 14, "Sn 5s": 3, "Bi 6s": 2, "the rest": 14}, "states_at_the_fermi_level_per_eV_per_atom_of_its_element": {"Pd 4d": 0.15, "Sn 5s": 0.031, "Sn 5p": 0.2, "Bi 6s": 0.059, "Bi 6p": 0.48}}, "structure": {"cell": {"a": 4.03, "c": 16.074}, "sites": [["Pd", "1a", 0, 0, 0], ["Pd", "1b", 0, 0, 0.5], ["Pd", "2g", 0, 0, 0.2476], ["Pd", "4i", 0, 0.5, 0.1236], ["Pd", "4i", 0, 0.5, 0.3693], ["Sn", "1c", 0.5, 0.5, 0], ["Sn", "2h", 0.5, 0.5, 0.2453], ["Bi", "1d", 0.5, 0.5, 0.5]], "relaxed_in": "r²SCAN", "starting_structure": "a calculated one from the Alexandria database"}, "ground_state": {"method": "r²SCAN", "program": "our DFT code", "energy_above_hull_meV_per_atom": 1, "magnetic_order": "none"}, "notes_on_the_results": {"notes": ["Within 1.5 eV of the Fermi level the density of states, per eV and atom and averaged over about 0.1 eV, is highest (1.47) at the lower end of that range. Within 1.5 eV of the Fermi level it is lowest (0.081) at −0.35 eV."]}, "run_times": {"this_property": ["Our DFT code, r²SCAN single point with density of states (16 atoms, 243 k-points, 1,024-point k-mesh for the density of states): 22 s on 16 vCPUs (AMD EPYC)."]}}